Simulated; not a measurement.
{"material": "amorphous Pr₀.₉Sr₀.₁O₁.₄₅ on GaN", "family": "amorphous insulators on GaN and silicon carbide", "design": {"channel": "GaN", "host": "Pr", "guest": "Sr", "share": 0.1, "nitrogen": 0}, "what": "one periodic stack of amorphous Pr₀.₉Sr₀.₁O₁.₄₅ and GaN(0001), with two interfaces", "formula": "Ga120Pr36Sr4H18N120O67", "method": "Quenched from the melt with the learned potential PET-MAD, and partly relaxed in r²SCAN (our DFT code) with the channel's inner planes held. The barriers use this stack's line-up, HSE06 edges for the channel, and dielectric-dependent PBE0 edges for the vibrating glass. The channel is two mirrored halves, whose backs are capped with hydrogen and face each other across a gap.", "check_against_measurements": {"summary": "Barriers for holes were compared with 18 photoemission values from three groups, mostly of simple oxides on GaN. A change of insulator within one group's values was 0.63 eV off, against 1.03 eV for predicting no change, but among the metal oxides alone it was hardly better than predicting no change. Barriers for electrons failed the same check (1.6 eV off, no better than no change), and oxynitrides, the interface's own dipole and the other properties are unchecked.", "properties": {"barrier for holes": {"bar": "missed, with an error in a change of 0.63 eV, where 0.5 was allowed and predicting no change gives 1.03", "least_change_taken_as_resolved": "0.65 eV"}}, "failed": {"barrier for electrons": "an error in a change of 1.63 eV, against a bar of 0.50 and 1.60 for predicting no change"}}, "known_limit": "Against 12 measured cases on GaN and SiC, ten of this method's conduction edges were within about 0.8 eV, as often high as low. MgO's was about 3 eV too low, and that of an oxide of Al and Ti 1.5 eV too high. So a change in the barrier for electrons between insulators was no better than predicting none. Where our DFT code holds a lanthanide's 4f shell in the core, it uses pslibrary's PAW files with an added f projector. That projector was set by agreement with VASP, so a repeat in VASP isn't wholly independent.", "caveats": ["The learned potential treated Pr as La. DFT has Pr with its 4f shell in the core, so the edges leave out any 4f levels.", "By our own rule, a cell is partly crystallised if its cations' strongest Bragg peak is over half a perfect crystal's. Glassy ones have 0.15 to 0.4 of it, and some lie between.", "The hybrid's gaps of these glasses can miss those of real films by about 2 eV either way. Silica's is 9.9 eV against a measured 8.9 (Afanas'ev and Stesmans, 2000), and MgO's barriers on GaN are 2.3 eV for holes and 0.1 for electrons, against a measured 1.2 and 2.8 (Supardan and colleagues, 2019)."], "caution": "Some of these results are doubtful; see the notes after them.", "quench_ps": 13.8, "partly_crystallised": false, "strongest_bragg_peak_of_the_cations": 0.382, "barriers_ev": {"electrons": 1.625, "holes": 0.121}, "r2scan_gap_at_one_k_point_ev": 1.859, "largest_force_left_ev_angstrom": 0.18, "structure_from_learned_potential": {"lattice_angstrom": [[9.567, 5.524, 0.0], [-9.567, 5.524, 0.0], [0.0, 0.0, 50.054]], "sites_fractional": [["Ga", 0.0013, 0.5042, 0.5613], ["Ga", 0.1722, 0.8394, 0.561], ["Ga", 0.0005, 0.0032, 0.5534], ["Ga", 0.1643, 0.3403, 0.5615], ["Ga", 0.3363, 0.6694, 0.5526], ["Ga", 0.3403, 0.1683, 0.5614], ["Ga", 0.5011, 0.5045, 0.5638], ["Ga", 0.6708, 0.8353, 0.5627], ["Ga", 0.4986, 0.9984, 0.5617], ["Ga", 0.6641, 0.3332, 0.5517], ["Ga", 0.8273, 0.6648, 0.562], ["Ga", 0.8351, 0.1788, 0.5616], ["N", 0.1687, 0.6711, 0.5474], ["N", 0.3367, 0.0029, 0.5471], ["N", 0.1705, 0.1718, 0.5489], ["N", 0.3353, 0.5008, 0.5475], ["N", 0.5058, 0.8358, 0.5475], ["N", 0.4995, 0.34, 0.5473], ["N", 0.6646, 0.6681, 0.5482], ["N", 0.8339, 0.0073, 0.5484], ["N", 0.6629, 0.1645, 0.5468], ["N", 0.8331, 0.5022, 0.5472], ["N", 0.9983, 0.8326, 0.5484], ["N", 0.0007, 0.3392, 0.5472], ["Ga", 0.1652, 0.667, 0.5079], ["Ga", 0.3342, 0.0005, 0.5087], ["Ga", 0.1692, 0.1693, 0.5084], ["Ga", 0.3341, 0.4983, 0.5081], ["Ga", 0.5029, 0.8356, 0.508], ["Ga", 0.4979, 0.3346, 0.5079], ["Ga", 0.6658, 0.6664, 0.5094], ["Ga", 0.8312, 0.0007, 0.5084], ["Ga", 0.6661, 0.1642, 0.5077], ["Ga", 0.8354, 0.5023, 0.5078], ["Ga", 0.9996, 0.8313, 0.5083], ["Ga", 0.0, 0.334, 0.5088], ["N", 0.0, 0.5, 0.4959], ["N", 0.1667, 0.8333, 0.4959], ["N", 0.0, 0.0, 0.4959], ["N", 0.1667, 0.3333, 0.4959], ["N", 0.3333, 0.6667, 0.4959], ["N", 0.3333, 0.1667, 0.4959], ["N", 0.5, 0.5, 0.4959], ["N", 0.6667, 0.8333, 0.4959], ["N", 0.5, 0.0, 0.4959], ["N", 0.6667, 0.3333, 0.4959], ["N", 0.8333, 0.6667, 0.4959], ["N", 0.8333, 0.1667, 0.4959], ["Ga", 0.0, 0.5, 0.4568], ["Ga", 0.1667, 0.8333, 0.4568], ["Ga", 0.0, 0.0, 0.4568], ["Ga", 0.1667, 0.3333, 0.4568], ["Ga", 0.3333, 0.6667, 0.4568], ["Ga", 0.3333, 0.1667, 0.4568], ["Ga", 0.5, 0.5, 0.4568], ["Ga", 0.6667, 0.8333, 0.4568], ["Ga", 0.5, 0.0, 0.4568], ["Ga", 0.6667, 0.3333, 0.4568], ["Ga", 0.8333, 0.6667, 0.4568], ["Ga", 0.8333, 0.1667, 0.4568], ["N", 0.1667, 0.6667, 0.444], ["N", 0.3333, 1.0, 0.444], ["N", 0.1667, 0.1667, 0.444], ["N", 0.3333, 0.5, 0.444], ["N", 0.5, 0.8333, 0.444], ["N", 0.5, 0.3333, 0.444], ["N", 0.6667, 0.6667, 0.444], ["N", 0.8333, 1.0, 0.444], ["N", 0.6667, 0.1667, 0.444], ["N", 0.8333, 0.5, 0.444], ["N", 0.0, 0.8333, 0.444], ["N", 1.0, 0.3333, 0.444], ["Ga", 0.1667, 0.6667, 0.4049], ["Ga", 0.3333, 1.0, 0.4049], ["Ga", 0.1667, 0.1667, 0.4049], ["Ga", 0.3333, 0.5, 0.4049], ["Ga", 0.5, 0.8333, 0.4049], ["Ga", 0.5, 0.3333, 0.4049], ["Ga", 0.6667, 0.6667, 0.4049], ["Ga", 0.8333, 1.0, 0.4049], ["Ga", 0.6667, 0.1667, 0.4049], ["Ga", 0.8333, 0.5, 0.4049], ["Ga", 0.0, 0.8333, 0.4049], ["Ga", 1.0, 0.3333, 0.4049], ["N", 0.0, 0.5, 0.3921], ["N", 0.1667, 0.8333, 0.3921], ["N", 0.0, 0.0, 0.3921], ["N", 0.1667, 0.3333, 0.3921], ["N", 0.3333, 0.6667, 0.3921], ["N", 0.3333, 0.1667, 0.3921], ["N", 0.5, 0.5, 0.3921], ["N", 0.6667, 0.8333, 0.3921], ["N", 0.5, 0.0, 0.3921], ["N", 0.6667, 0.3333, 0.3921], ["N", 0.8333, 0.6667, 0.3921], ["N", 0.8333, 0.1667, 0.3921], ["Ga", 0.0, 0.5, 0.353], ["Ga", 0.1667, 0.8333, 0.353], ["Ga", 0.0, 0.0, 0.353], ["Ga", 0.1667, 0.3333, 0.353], ["Ga", 0.3333, 0.6667, 0.353], ["Ga", 0.3333, 0.1667, 0.353], ["Ga", 0.5, 0.5, 0.353], ["Ga", 0.6667, 0.8333, 0.353], ["Ga", 0.5, 0.0, 0.353], ["Ga", 0.6667, 0.3333, 0.353], ["Ga", 0.8333, 0.6667, 0.353], ["Ga", 0.8333, 0.1667, 0.353], ["N", 0.1667, 0.6667, 0.3402], ["N", 0.3333, 1.0, 0.3402], ["N", 0.1667, 0.1667, 0.3402], ["N", 0.3333, 0.5, 0.3402], ["N", 0.5, 0.8333, 0.3402], ["N", 0.5, 0.3333, 0.3402], ["N", 0.6667, 0.6667, 0.3402], ["N", 0.8333, 1.0, 0.3402], ["N", 0.6667, 0.1667, 0.3402], ["N", 0.8333, 0.5, 0.3402], ["N", 0.0, 0.8333, 0.3402], ["N", 1.0, 0.3333, 0.3402], ["H", 0.3333, 1.0, 0.3198], ["H", 0.1667, 0.1667, 0.3198], ["H", 0.3333, 0.5, 0.3198], ["H", 0.5, 0.8333, 0.3198], ["H", 0.6667, 0.6667, 0.3198], ["H", 0.6667, 0.1667, 0.3198], ["H", 0.8333, 0.5, 0.3198], ["H", 0.0, 0.8333, 0.3198], ["H", 1.0, 0.3333, 0.3198], ["Ga", 0.0056, 0.5019, 0.0007], ["Ga", 0.1663, 0.8337, 0.9991], ["Ga", 0.0015, 0.9996, 0.0087], ["Ga", 0.1574, 0.3175, 0.9997], ["Ga", 0.331, 0.6596, 0.9978], ["Ga", 0.3356, 0.1622, 0.0007], ["Ga", 0.4979, 0.498, 0.9979], ["Ga", 0.6659, 0.8365, 0.999], ["Ga", 0.4969, 0.9958, 0.0006], ["Ga", 0.6714, 0.3321, 0.9976], ["Ga", 0.8315, 0.6652, 0.9981], ["Ga", 0.8373, 0.1699, 0.0092], ["N", 0.17, 0.6693, 0.0125], ["N", 0.3327, 0.9966, 0.0136], ["N", 0.1701, 0.163, 0.0148], ["N", 0.3271, 0.49, 0.0113], ["N", 0.4975, 0.8281, 0.0124], ["N", 0.5047, 0.3333, 0.0114], ["N", 0.6652, 0.6676, 0.0114], ["N", 0.8338, 0.9999, 0.0144], ["N", 0.6669, 0.1653, 0.013], ["N", 0.8348, 0.4998, 0.0118], ["N", 0.9969, 0.8295, 0.013], ["N", 0.0031, 0.3352, 0.0148], ["Ga", 0.1684, 0.6677, 0.0515], ["Ga", 0.3327, 0.9992, 0.0521], ["Ga", 0.1696, 0.1688, 0.0535], ["Ga", 0.3334, 0.4996, 0.0509], ["Ga", 0.4988, 0.8318, 0.0514], ["Ga", 0.5012, 0.3343, 0.051], ["Ga", 0.6663, 0.6662, 0.0509], ["Ga", 0.8313, 0.9977, 0.0542], ["Ga", 0.6638, 0.167, 0.0528], ["Ga", 0.8332, 0.4997, 0.0512], ["Ga", 0.9998, 0.8297, 0.0526], ["Ga", 0.0032, 0.3365, 0.0536], ["N", 0.0, 0.5, 0.0647], ["N", 0.1667, 0.8333, 0.0647], ["N", 0.0, 0.0, 0.0647], ["N", 0.1667, 0.3333, 0.0647], ["N", 0.3333, 0.6667, 0.0647], ["N", 0.3333, 0.1667, 0.0647], ["N", 0.5, 0.5, 0.0647], ["N", 0.6667, 0.8333, 0.0647], ["N", 0.5, 0.0, 0.0647], ["N", 0.6667, 0.3333, 0.0647], ["N", 0.8333, 0.6667, 0.0647], ["N", 0.8333, 0.1667, 0.0647], ["Ga", 0.0, 0.5, 0.1038], ["Ga", 0.1667, 0.8333, 0.1038], ["Ga", 0.0, 0.0, 0.1038], ["Ga", 0.1667, 0.3333, 0.1038], ["Ga", 0.3333, 0.6667, 0.1038], ["Ga", 0.3333, 0.1667, 0.1038], ["Ga", 0.5, 0.5, 0.1038], ["Ga", 0.6667, 0.8333, 0.1038], ["Ga", 0.5, 0.0, 0.1038], ["Ga", 0.6667, 0.3333, 0.1038], ["Ga", 0.8333, 0.6667, 0.1038], ["Ga", 0.8333, 0.1667, 0.1038], ["N", 0.1667, 0.6667, 0.1166], ["N", 0.3333, 1.0, 0.1166], ["N", 0.1667, 0.1667, 0.1166], ["N", 0.3333, 0.5, 0.1166], ["N", 0.5, 0.8333, 0.1166], ["N", 0.5, 0.3333, 0.1166], ["N", 0.6667, 0.6667, 0.1166], ["N", 0.8333, 1.0, 0.1166], ["N", 0.6667, 0.1667, 0.1166], ["N", 0.8333, 0.5, 0.1166], ["N", 0.0, 0.8333, 0.1166], ["N", 1.0, 0.3333, 0.1166], ["Ga", 0.1667, 0.6667, 0.1557], ["Ga", 0.3333, 1.0, 0.1557], ["Ga", 0.1667, 0.1667, 0.1557], ["Ga", 0.3333, 0.5, 0.1557], ["Ga", 0.5, 0.8333, 0.1557], ["Ga", 0.5, 0.3333, 0.1557], ["Ga", 0.6667, 0.6667, 0.1557], ["Ga", 0.8333, 1.0, 0.1557], ["Ga", 0.6667, 0.1667, 0.1557], ["Ga", 0.8333, 0.5, 0.1557], ["Ga", 0.0, 0.8333, 0.1557], ["Ga", 1.0, 0.3333, 0.1557], ["N", 0.0, 0.5, 0.1684], ["N", 0.1667, 0.8333, 0.1684], ["N", 0.0, 0.0, 0.1684], ["N", 0.1667, 0.3333, 0.1684], ["N", 0.3333, 0.6667, 0.1684], ["N", 0.3333, 0.1667, 0.1684], ["N", 0.5, 0.5, 0.1684], ["N", 0.6667, 0.8333, 0.1684], ["N", 0.5, 0.0, 0.1684], ["N", 0.6667, 0.3333, 0.1684], ["N", 0.8333, 0.6667, 0.1684], ["N", 0.8333, 0.1667, 0.1684], ["Ga", 0.0, 0.5, 0.2075], ["Ga", 0.1667, 0.8333, 0.2075], ["Ga", 0.0, 0.0, 0.2075], ["Ga", 0.1667, 0.3333, 0.2075], ["Ga", 0.3333, 0.6667, 0.2075], ["Ga", 0.3333, 0.1667, 0.2075], ["Ga", 0.5, 0.5, 0.2075], ["Ga", 0.6667, 0.8333, 0.2075], ["Ga", 0.5, 0.0, 0.2075], ["Ga", 0.6667, 0.3333, 0.2075], ["Ga", 0.8333, 0.6667, 0.2075], ["Ga", 0.8333, 0.1667, 0.2075], ["N", 0.1667, 0.6667, 0.2203], ["N", 0.3333, 1.0, 0.2203], ["N", 0.1667, 0.1667, 0.2203], ["N", 0.3333, 0.5, 0.2203], ["N", 0.5, 0.8333, 0.2203], ["N", 0.5, 0.3333, 0.2203], ["N", 0.6667, 0.6667, 0.2203], ["N", 0.8333, 1.0, 0.2203], ["N", 0.6667, 0.1667, 0.2203], ["N", 0.8333, 0.5, 0.2203], ["N", 0.0, 0.8333, 0.2203], ["N", 1.0, 0.3333, 0.2203], ["H", 0.3333, 1.0, 0.2407], ["H", 0.1667, 0.1667, 0.2407], ["H", 0.3333, 0.5, 0.2407], ["H", 0.5, 0.8333, 0.2407], ["H", 0.6667, 0.6667, 0.2407], ["H", 0.6667, 0.1667, 0.2407], ["H", 0.8333, 0.5, 0.2407], ["H", 0.0, 0.8333, 0.2407], ["H", 1.0, 0.3333, 0.2407], ["O", 0.5084, 0.0094, 0.9645], ["Pr", 0.2868, 0.3043, 0.6242], ["O", 0.6872, 0.3204, 0.9605], ["O", 0.0198, 0.089, 0.8521], ["O", 0.4051, 0.6083, 0.8308], ["O", 0.6981, 0.2712, 0.7938], ["O", 0.3172, 0.1546, 0.9647], ["Pr", 0.9031, 0.5183, 0.8114], ["Pr", 0.0305, 0.1157, 0.7436], ["O", 0.1869, 0.0678, 0.6416], ["Pr", 0.8119, 0.9367, 0.8733], ["Pr", 0.7826, 0.9411, 0.6862], ["Pr", 0.8711, 0.7274, 0.749], ["O", 0.0876, 0.2415, 0.9664], ["O", 0.7935, 0.3927, 0.7094], ["O", 0.97, 0.3601, 0.8249], ["O", 0.0659, 0.7942, 0.7183], ["O", 0.6698, 0.7018, 0.7693], ["O", 0.9313, 0.5504, 0.7651], ["O", 0.1666, 0.3662, 0.597], ["O", 0.1383, 0.5698, 0.6983], ["Pr", 0.8042, 0.283, 0.7501], ["O", 0.5804, 0.8803, 0.8008], ["Pr", 0.2662, 0.956, 0.7501], ["O", 0.1571, 0.8496, 0.963], ["O", 0.0243, 0.4871, 0.9649], ["O", 0.7719, 0.5619, 0.6499], ["Pr", 0.8754, 0.5052, 0.9361], ["Pr", 0.6302, 0.1906, 0.6861], ["O", 0.0383, 0.3363, 0.7367], ["Pr", 0.3662, 0.0208, 0.6277], ["O", 0.2595, 0.2543, 0.9155], ["Sr", 0.1664, 0.5586, 0.627], ["O", 0.701, 0.8882, 0.9637], ["O", 0.1947, 0.4043, 0.8655], ["O", 0.8676, 0.8556, 0.6548], ["O", 0.2762, 0.2427, 0.8152], ["Pr", 0.7152, 0.0907, 0.9421], ["Pr", 0.2462, 0.2053, 0.8697], ["Pr", 0.1454, 0.5828, 0.7447], ["Pr", 0.4781, 0.3156, 0.937], ["O", 0.8167, 0.211, 0.5963], ["O", 0.801, 0.1399, 0.6688], ["O", 0.9508, 0.4395, 0.652], ["O", 0.5681, 0.821, 0.6588], ["O", 0.5024, 0.5009, 0.9608], ["O", 0.901, 0.5267, 0.8679], ["Sr", 0.3504, 0.7896, 0.6872], ["Pr", 0.6308, 0.6923, 0.8128], ["O", 0.6813, 0.4989, 0.9147], ["O", 0.2316, 0.9466, 0.9087], ["Pr", 0.3765, 0.6336, 0.8766], ["O", 0.8361, 0.6691, 0.9614], ["O", 0.557, 0.9625, 0.9126], ["O", 0.3837, 0.0248, 0.6808], ["Pr", 0.1321, 0.7741, 0.8728], ["Sr", 0.4959, 0.0535, 0.8744], ["Pr", 0.6297, 0.8934, 0.754], ["Pr", 0.684, 0.7113, 0.935], ["O", 0.81, 0.6498, 0.598], ["O", 0.1853, 0.8613, 0.5966], ["O", 0.8235, 0.8931, 0.7297], ["O", 0.8274, 0.7892, 0.8413], ["Pr", 0.0962, 0.9621, 0.818], ["O", 0.9972, 0.5355, 0.5964], ["O", 0.6643, 0.492, 0.8201], ["Pr", 0.1606, 0.0037, 0.6864], ["O", 0.6098, 0.69, 0.8869], ["O", 0.8901, 0.9169, 0.9147], ["O", 0.0431, 0.9183, 0.771], ["O", 0.5041, 0.2876, 0.862], ["O", 0.6051, 0.1876, 0.6393], ["Pr", 0.1164, 0.018, 0.9383], ["O", 0.4882, 0.5033, 0.6003], ["O", 0.377, 0.1861, 0.5966], ["O", 0.6569, 0.0769, 0.7239], ["Pr", 0.6954, 0.0315, 0.6251], ["O", 0.2423, 0.1162, 0.7293], ["Pr", 0.9461, 0.3349, 0.8725], ["Pr", 0.4927, 0.2543, 0.8135], ["O", 0.6958, 0.8468, 0.5987], ["O", 0.4989, 0.9698, 0.5972], ["Pr", 0.3377, 0.7947, 0.8113], ["O", 0.1966, 0.6318, 0.9052], ["Pr", 0.1603, 0.4264, 0.9381], ["Pr", 0.1997, 0.4074, 0.817], ["O", 0.3632, 0.7997, 0.7393], ["O", 0.2062, 0.583, 0.7898], ["Pr", 0.9467, 0.5961, 0.6832], ["O", 0.1403, 0.7711, 0.6548], ["O", 0.7455, 0.1175, 0.8627], ["O", 0.3361, 0.0027, 0.7946], ["O", 0.0237, 0.1142, 0.6972], ["Pr", 0.6467, 0.6729, 0.6312], ["Pr", 0.7876, 0.408, 0.6201], ["Pr", 0.0024, 0.8084, 0.6251], ["O", 0.2437, 0.0042, 0.8532], ["Pr", 0.0407, 0.3315, 0.6835], ["O", 0.2285, 0.4158, 0.6554], ["Pr", 0.3292, 0.8361, 0.9374], ["Pr", 0.6897, 0.5302, 0.8683], ["O", 0.0932, 0.7426, 0.8251], ["Sr", 0.7739, 0.1201, 0.8138], ["O", 0.3244, 0.645, 0.9611], ["O", 0.3518, 0.811, 0.8584], ["O", 0.8369, 0.0973, 0.769], ["O", 0.9113, 0.3129, 0.919]]}, "structure_after_r2scan": {"lattice_angstrom": [[9.567, 5.524, 0.0], [-9.567, 5.524, 0.0], [0.0, 0.0, 50.054]], "sites_fractional": [["Ga", 0.0006, 0.5027, 0.5619], ["Ga", 0.17, 0.8392, 0.5625], ["Ga", 0.9997, 0.0021, 0.5542], ["Ga", 0.1624, 0.3377, 0.5616], ["Ga", 0.3353, 0.6692, 0.5535], ["Ga", 0.3399, 0.1673, 0.5621], ["Ga", 0.4998, 0.5039, 0.5645], ["Ga", 0.668, 0.8342, 0.5621], ["Ga", 0.4971, 0.9967, 0.5625], ["Ga", 0.6632, 0.3313, 0.5534], ["Ga", 0.8269, 0.6644, 0.5629], ["Ga", 0.8343, 0.1797, 0.5618], ["N", 0.168, 0.6717, 0.5478], ["N", 0.3353, 0.0016, 0.5475], ["N", 0.1701, 0.1703, 0.5488], ["N", 0.3339, 0.5003, 0.5478], ["N", 0.5037, 0.8352, 0.5472], ["N", 0.4995, 0.3397, 0.5477], ["N", 0.664, 0.667, 0.5483], ["N", 0.8338, 0.0077, 0.5484], ["N", 0.6608, 0.1628, 0.5468], ["N", 0.832, 0.5009, 0.5477], ["N", 0.9971, 0.8318, 0.5483], ["N", 0.0003, 0.3389, 0.547], ["Ga", 0.1653, 0.6674, 0.5085], ["Ga", 0.3341, 0.0002, 0.5093], ["Ga", 0.1691, 0.1689, 0.5089], ["Ga", 0.3341, 0.4985, 0.5087], ["Ga", 0.5023, 0.8355, 0.5083], ["Ga", 0.4983, 0.3348, 0.5086], ["Ga", 0.6658, 0.666, 0.5098], ["Ga", 0.8315, 0.001, 0.5088], ["Ga", 0.6655, 0.1642, 0.5082], ["Ga", 0.8347, 0.5018, 0.5085], ["Ga", 0.9995, 0.8311, 0.5088], ["Ga", 1.0, 0.3341, 0.5089], ["N", 0.0, 0.5, 0.4959], ["N", 0.1667, 0.8333, 0.4959], ["N", 0.0, 0.0, 0.4959], ["N", 0.1667, 0.3333, 0.4959], ["N", 0.3333, 0.6667, 0.4959], ["N", 0.3333, 0.1667, 0.4959], ["N", 0.5, 0.5, 0.4959], ["N", 0.6667, 0.8333, 0.4959], ["N", 0.5, 0.0, 0.4959], ["N", 0.6667, 0.3333, 0.4959], ["N", 0.8333, 0.6667, 0.4959], ["N", 0.8333, 0.1667, 0.4959], ["Ga", 0.0, 0.5, 0.4568], ["Ga", 0.1667, 0.8333, 0.4568], ["Ga", 0.0, 0.0, 0.4568], ["Ga", 0.1667, 0.3333, 0.4568], ["Ga", 0.3333, 0.6667, 0.4568], ["Ga", 0.3333, 0.1667, 0.4568], ["Ga", 0.5, 0.5, 0.4568], ["Ga", 0.6667, 0.8333, 0.4568], ["Ga", 0.5, 0.0, 0.4568], ["Ga", 0.6667, 0.3333, 0.4568], ["Ga", 0.8333, 0.6667, 0.4568], ["Ga", 0.8333, 0.1667, 0.4568], ["N", 0.1667, 0.6667, 0.444], ["N", 0.3333, 1.0, 0.444], ["N", 0.1667, 0.1667, 0.444], ["N", 0.3333, 0.5, 0.444], ["N", 0.5, 0.8333, 0.444], ["N", 0.5, 0.3333, 0.444], ["N", 0.6667, 0.6667, 0.444], ["N", 0.8333, 1.0, 0.444], ["N", 0.6667, 0.1667, 0.444], ["N", 0.8333, 0.5, 0.444], ["N", 0.0, 0.8333, 0.444], ["N", 1.0, 0.3333, 0.444], ["Ga", 0.1667, 0.6667, 0.4049], ["Ga", 0.3333, 1.0, 0.4049], ["Ga", 0.1667, 0.1667, 0.4049], ["Ga", 0.3333, 0.5, 0.4049], ["Ga", 0.5, 0.8333, 0.4049], ["Ga", 0.5, 0.3333, 0.4049], ["Ga", 0.6667, 0.6667, 0.4049], ["Ga", 0.8333, 1.0, 0.4049], ["Ga", 0.6667, 0.1667, 0.4049], ["Ga", 0.8333, 0.5, 0.4049], ["Ga", 0.0, 0.8333, 0.4049], ["Ga", 1.0, 0.3333, 0.4049], ["N", 0.0, 0.5, 0.3921], ["N", 0.1667, 0.8333, 0.3921], ["N", 0.0, 0.0, 0.3921], ["N", 0.1667, 0.3333, 0.3921], ["N", 0.3333, 0.6667, 0.3921], ["N", 0.3333, 0.1667, 0.3921], ["N", 0.5, 0.5, 0.3921], ["N", 0.6667, 0.8333, 0.3921], ["N", 0.5, 0.0, 0.3921], ["N", 0.6667, 0.3333, 0.3921], ["N", 0.8333, 0.6667, 0.3921], ["N", 0.8333, 0.1667, 0.3921], ["Ga", 0.0, 0.5, 0.353], ["Ga", 0.1667, 0.8333, 0.353], ["Ga", 0.0, 0.0, 0.353], ["Ga", 0.1667, 0.3333, 0.353], ["Ga", 0.3333, 0.6667, 0.353], ["Ga", 0.3333, 0.1667, 0.353], ["Ga", 0.5, 0.5, 0.353], ["Ga", 0.6667, 0.8333, 0.353], ["Ga", 0.5, 0.0, 0.353], ["Ga", 0.6667, 0.3333, 0.353], ["Ga", 0.8333, 0.6667, 0.353], ["Ga", 0.8333, 0.1667, 0.353], ["N", 0.1667, 0.6667, 0.3402], ["N", 0.3333, 1.0, 0.3402], ["N", 0.1667, 0.1667, 0.3402], ["N", 0.3333, 0.5, 0.3402], ["N", 0.5, 0.8333, 0.3402], ["N", 0.5, 0.3333, 0.3402], ["N", 0.6667, 0.6667, 0.3402], ["N", 0.8333, 1.0, 0.3402], ["N", 0.6667, 0.1667, 0.3402], ["N", 0.8333, 0.5, 0.3402], ["N", 0.0, 0.8333, 0.3402], ["N", 1.0, 0.3333, 0.3402], ["H", 0.3333, 1.0, 0.3198], ["H", 0.1667, 0.1667, 0.3198], ["H", 0.3333, 0.5, 0.3198], ["H", 0.5, 0.8333, 0.3198], ["H", 0.6667, 0.6667, 0.3198], ["H", 0.6667, 0.1667, 0.3198], ["H", 0.8333, 0.5, 0.3198], ["H", 0.0, 0.8333, 0.3198], ["H", 1.0, 0.3333, 0.3198], ["Ga", 0.0043, 0.5017, 0.9996], ["Ga", 0.1684, 0.8328, 0.9983], ["Ga", 0.0029, 0.0037, 0.0059], ["Ga", 0.1569, 0.317, 0.0007], ["Ga", 0.3286, 0.6548, 0.9986], ["Ga", 0.3317, 0.1585, 0.0014], ["Ga", 0.4982, 0.4982, 0.9983], ["Ga", 0.6659, 0.8311, 0.9993], ["Ga", 0.5017, 0.9957, 0.9988], ["Ga", 0.6707, 0.3308, 0.9975], ["Ga", 0.833, 0.6635, 0.9964], ["Ga", 0.8419, 0.1718, 0.0067], ["N", 0.1685, 0.6675, 0.0127], ["N", 0.3368, 0.9949, 0.0131], ["N", 0.1698, 0.1628, 0.0156], ["N", 0.3278, 0.4881, 0.0123], ["N", 0.4976, 0.826, 0.0121], ["N", 0.5028, 0.331, 0.0114], ["N", 0.6677, 0.6649, 0.0117], ["N", 0.8337, 0.9997, 0.0138], ["N", 0.6692, 0.1645, 0.0125], ["N", 0.8342, 0.4993, 0.0116], ["N", 0.9982, 0.832, 0.0116], ["N", 0.0035, 0.3377, 0.015], ["Ga", 0.1676, 0.6671, 0.0512], ["Ga", 0.3335, 0.9987, 0.0516], ["Ga", 0.1686, 0.1678, 0.0535], ["Ga", 0.3332, 0.4989, 0.0512], ["Ga", 0.4988, 0.8319, 0.051], ["Ga", 0.501, 0.3339, 0.0508], ["Ga", 0.667, 0.6658, 0.0508], ["Ga", 0.8319, 0.9984, 0.0533], ["Ga", 0.6647, 0.1667, 0.052], ["Ga", 0.8333, 0.5, 0.0507], ["Ga", 0.9996, 0.8307, 0.0515], ["Ga", 0.0022, 0.3363, 0.0532], ["N", 0.0, 0.5, 0.0647], ["N", 0.1667, 0.8333, 0.0647], ["N", 0.0, 0.0, 0.0647], ["N", 0.1667, 0.3333, 0.0647], ["N", 0.3333, 0.6667, 0.0647], ["N", 0.3333, 0.1667, 0.0647], ["N", 0.5, 0.5, 0.0647], ["N", 0.6667, 0.8333, 0.0647], ["N", 0.5, 0.0, 0.0647], ["N", 0.6667, 0.3333, 0.0647], ["N", 0.8333, 0.6667, 0.0647], ["N", 0.8333, 0.1667, 0.0647], ["Ga", 0.0, 0.5, 0.1038], ["Ga", 0.1667, 0.8333, 0.1038], ["Ga", 0.0, 0.0, 0.1038], ["Ga", 0.1667, 0.3333, 0.1038], ["Ga", 0.3333, 0.6667, 0.1038], ["Ga", 0.3333, 0.1667, 0.1038], ["Ga", 0.5, 0.5, 0.1038], ["Ga", 0.6667, 0.8333, 0.1038], ["Ga", 0.5, 0.0, 0.1038], ["Ga", 0.6667, 0.3333, 0.1038], ["Ga", 0.8333, 0.6667, 0.1038], ["Ga", 0.8333, 0.1667, 0.1038], ["N", 0.1667, 0.6667, 0.1166], ["N", 0.3333, 1.0, 0.1166], ["N", 0.1667, 0.1667, 0.1166], ["N", 0.3333, 0.5, 0.1166], ["N", 0.5, 0.8333, 0.1166], ["N", 0.5, 0.3333, 0.1166], ["N", 0.6667, 0.6667, 0.1166], ["N", 0.8333, 1.0, 0.1166], ["N", 0.6667, 0.1667, 0.1166], ["N", 0.8333, 0.5, 0.1166], ["N", 0.0, 0.8333, 0.1166], ["N", 1.0, 0.3333, 0.1166], ["Ga", 0.1667, 0.6667, 0.1557], ["Ga", 0.3333, 1.0, 0.1557], ["Ga", 0.1667, 0.1667, 0.1557], ["Ga", 0.3333, 0.5, 0.1557], ["Ga", 0.5, 0.8333, 0.1557], ["Ga", 0.5, 0.3333, 0.1557], ["Ga", 0.6667, 0.6667, 0.1557], ["Ga", 0.8333, 1.0, 0.1557], ["Ga", 0.6667, 0.1667, 0.1557], ["Ga", 0.8333, 0.5, 0.1557], ["Ga", 0.0, 0.8333, 0.1557], ["Ga", 1.0, 0.3333, 0.1557], ["N", 0.0, 0.5, 0.1684], ["N", 0.1667, 0.8333, 0.1684], ["N", 0.0, 0.0, 0.1684], ["N", 0.1667, 0.3333, 0.1684], ["N", 0.3333, 0.6667, 0.1684], ["N", 0.3333, 0.1667, 0.1684], ["N", 0.5, 0.5, 0.1684], ["N", 0.6667, 0.8333, 0.1684], ["N", 0.5, 0.0, 0.1684], ["N", 0.6667, 0.3333, 0.1684], ["N", 0.8333, 0.6667, 0.1684], ["N", 0.8333, 0.1667, 0.1684], ["Ga", 0.0, 0.5, 0.2075], ["Ga", 0.1667, 0.8333, 0.2075], ["Ga", 0.0, 0.0, 0.2075], ["Ga", 0.1667, 0.3333, 0.2075], ["Ga", 0.3333, 0.6667, 0.2075], ["Ga", 0.3333, 0.1667, 0.2075], ["Ga", 0.5, 0.5, 0.2075], ["Ga", 0.6667, 0.8333, 0.2075], ["Ga", 0.5, 0.0, 0.2075], ["Ga", 0.6667, 0.3333, 0.2075], ["Ga", 0.8333, 0.6667, 0.2075], ["Ga", 0.8333, 0.1667, 0.2075], ["N", 0.1667, 0.6667, 0.2203], ["N", 0.3333, 1.0, 0.2203], ["N", 0.1667, 0.1667, 0.2203], ["N", 0.3333, 0.5, 0.2203], ["N", 0.5, 0.8333, 0.2203], ["N", 0.5, 0.3333, 0.2203], ["N", 0.6667, 0.6667, 0.2203], ["N", 0.8333, 1.0, 0.2203], ["N", 0.6667, 0.1667, 0.2203], ["N", 0.8333, 0.5, 0.2203], ["N", 0.0, 0.8333, 0.2203], ["N", 1.0, 0.3333, 0.2203], ["H", 0.3333, 1.0, 0.2407], ["H", 0.1667, 0.1667, 0.2407], ["H", 0.3333, 0.5, 0.2407], ["H", 0.5, 0.8333, 0.2407], ["H", 0.6667, 0.6667, 0.2407], ["H", 0.6667, 0.1667, 0.2407], ["H", 0.8333, 0.5, 0.2407], ["H", 0.0, 0.8333, 0.2407], ["H", 1.0, 0.3333, 0.2407], ["O", 0.5218, 0.9977, 0.9626], ["Pr", 0.2828, 0.3001, 0.6244], ["O", 0.6717, 0.3141, 0.9609], ["O", 0.0095, 0.1275, 0.8597], ["O", 0.4016, 0.6078, 0.8289], ["O", 0.6959, 0.2645, 0.7916], ["O", 0.2946, 0.1384, 0.9662], ["Pr", 0.9065, 0.5078, 0.8076], ["Pr", 0.0215, 0.1032, 0.7424], ["O", 0.1874, 0.0713, 0.6422], ["Pr", 0.8051, 0.9336, 0.8733], ["Pr", 0.783, 0.949, 0.6853], ["Pr", 0.8652, 0.7227, 0.7493], ["O", 0.0667, 0.228, 0.9693], ["O", 0.7939, 0.3863, 0.7084], ["O", 0.9607, 0.3515, 0.8269], ["O", 0.0673, 0.7916, 0.7193], ["O", 0.6595, 0.6918, 0.7685], ["O", 0.9235, 0.5384, 0.7617], ["O", 0.1559, 0.3517, 0.5971], ["O", 0.1486, 0.5719, 0.6983], ["Pr", 0.7987, 0.2696, 0.7486], ["O", 0.5726, 0.8727, 0.7998], ["Pr", 0.2517, 0.9469, 0.7537], ["O", 0.1639, 0.8384, 0.9623], ["O", 0.0114, 0.4805, 0.964], ["O", 0.7984, 0.5986, 0.6513], ["Pr", 0.855, 0.4748, 0.933], ["Pr", 0.6381, 0.19, 0.6845], ["O", 0.0329, 0.328, 0.7363], ["Pr", 0.3675, 0.0246, 0.6284], ["O", 0.2559, 0.2347, 0.9159], ["Sr", 0.1711, 0.5546, 0.6276], ["O", 0.7039, 0.8656, 0.9639], ["O", 0.2077, 0.4123, 0.866], ["O", 0.8475, 0.8901, 0.6453], ["O", 0.265, 0.2328, 0.8174], ["Pr", 0.7206, 0.0487, 0.9384], ["Pr", 0.2438, 0.2065, 0.8695], ["Pr", 0.1393, 0.5743, 0.745], ["Pr", 0.4671, 0.3097, 0.9406], ["O", 0.814, 0.2195, 0.5956], ["O", 0.8093, 0.1477, 0.6667], ["O", 0.9587, 0.4463, 0.6527], ["O", 0.5628, 0.821, 0.6589], ["O", 0.5011, 0.5038, 0.9616], ["O", 0.8998, 0.5211, 0.8811], ["Sr", 0.3587, 0.7975, 0.6897], ["Pr", 0.6302, 0.6899, 0.8127], ["O", 0.6551, 0.4747, 0.9151], ["O", 0.2531, 0.9275, 0.909], ["Pr", 0.3911, 0.6408, 0.8756], ["O", 0.836, 0.6568, 0.9597], ["O", 0.5559, 0.8985, 0.9098], ["O", 0.3943, 0.0319, 0.6795], ["Pr", 0.1265, 0.7533, 0.8734], ["Sr", 0.4868, 0.0341, 0.877], ["Pr", 0.6254, 0.8824, 0.754], ["Pr", 0.687, 0.6967, 0.9329], ["O", 0.811, 0.65, 0.5987], ["O", 0.1772, 0.8678, 0.5976], ["O", 0.8191, 0.8837, 0.728], ["O", 0.8371, 0.8503, 0.8326], ["Pr", 0.078, 0.9504, 0.8192], ["O", 0.0031, 0.5351, 0.5967], ["O", 0.679, 0.4972, 0.8211], ["Pr", 0.1733, 0.0051, 0.6879], ["O", 0.6229, 0.6714, 0.8808], ["O", 0.883, 0.9122, 0.9162], ["O", 0.0354, 0.9102, 0.7715], ["O", 0.4987, 0.2594, 0.8594], ["O", 0.6106, 0.1973, 0.6378], ["Pr", 0.124, 0.996, 0.9349], ["O", 0.4825, 0.5053, 0.6008], ["O", 0.3806, 0.1896, 0.597], ["O", 0.6603, 0.0566, 0.7195], ["Pr", 0.7013, 0.0353, 0.6246], ["O", 0.2434, 0.1125, 0.7308], ["Pr", 0.9504, 0.3081, 0.8728], ["Pr", 0.4896, 0.2482, 0.8125], ["O", 0.6847, 0.8471, 0.5977], ["O", 0.4935, 0.965, 0.5978], ["Pr", 0.3353, 0.7851, 0.8101], ["O", 0.213, 0.618, 0.9064], ["Pr", 0.145, 0.4124, 0.9386], ["Pr", 0.1943, 0.4034, 0.8188], ["O", 0.3558, 0.798, 0.7445], ["O", 0.1757, 0.5684, 0.7915], ["Pr", 0.9555, 0.5991, 0.6851], ["O", 0.1374, 0.7906, 0.6589], ["O", 0.7328, 0.1017, 0.8647], ["O", 0.3353, 0.0024, 0.7984], ["O", 0.025, 0.1094, 0.6963], ["Pr", 0.6448, 0.6843, 0.6312], ["Pr", 0.7981, 0.4214, 0.622], ["Pr", 0.9979, 0.8183, 0.628], ["O", 0.1799, 0.9784, 0.8599], ["Pr", 0.0431, 0.3309, 0.6841], ["O", 0.2311, 0.4136, 0.656], ["Pr", 0.3323, 0.8114, 0.9377], ["Pr", 0.6823, 0.4948, 0.869], ["O", 0.0683, 0.7295, 0.8266], ["Sr", 0.7658, 0.1073, 0.8137], ["O", 0.3091, 0.6211, 0.9628], ["O", 0.3458, 0.8069, 0.8569], ["O", 0.8284, 0.0878, 0.7685], ["O", 0.9041, 0.2851, 0.92]]}, "definitions": "The barrier for holes is the channel's valence edge less the insulator's, and that for electrons is the insulator's conduction edge less the channel's. By our own rule, the glass's valence edge passes over one filled level for every 20 anions, which in oxides usually puts it 0.2 to 0.7 eV under the highest, and with nitrogen can put it further. Its conduction edge passes over up to as many empty levels that are spread over fewer than ten atoms.", "notes_on_the_results": {"caveats": ["Half or more of this design's stacks partly crystallised, so its mean barriers aren't those of a wholly amorphous insulator."]}, "run_times": ["r²SCAN and HSE06 on the channel's crystal in our DFT code (4 atoms): 11 s on 16 vCPUs (Intel Xeon).", "melt, quench and vibrations of the glass with PET-MAD, 6 runs (93 atoms): 1,177 to 1,280 s each on 4 vCPUs (Intel Xeon).", "r²SCAN relaxation of the glass in our DFT code, 6 runs (93 atoms): 318 to 1,012 s each on 16 vCPUs (AMD EPYC, Intel Xeon).", "levels of the glass in our DFT code, once with HSE06 and twice with dielectric-dependent PBE0, 6 runs (93 atoms): 207 to 689 s each on 16 vCPUs (AMD EPYC, Intel Xeon).", "melt and quench of the insulator on the channel with PET-MAD, 10 runs (275 atoms): 645 to 2,006 s each on 16 vCPUs (AMD EPYC, Intel Xeon).", "r²SCAN relaxation of the stack in our DFT code, 10 runs (365 atoms): 609 to 1,443 s each on 16 vCPUs (AMD EPYC, Intel Xeon)."]}